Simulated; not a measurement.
{"formula": "Sr2ScZrO6", "space_group": "C2/m", "property": "Bader charges", "method": {"name": "r²SCAN, with Bader's analysis of the density", "program": "our DFT code", "known_error": "In our tests on over 100 crystals, our DFT code's and VASP's mean charges of an element differed by 0.01 e in the median, and by about 0.3 e at most, in perchlorates, where our DFT code's match a calculation with all the electrons."}, "notes": ["A Bader charge is not an oxidation state: in a salt it's usually smaller, and in an alloy it also counts how the atoms share the space.", "Our own script averages the atoms' charges, and gives any maximum of the density on a bond between two like atoms of a non-metal or metalloid to those atoms.", "Electrons between the atoms, as in an electride, count as an atom's unless the density has a maximum there.", "The remaining notes are on the crystal's structure and ground state.", "r²SCAN can give a metal moments that are too large, or that the real one lacks, and can choose the wrong order."], "caution": "The crystal's structure or ground state is in some doubt; see the notes after the results.", "values": {"mean_charges_e": {"Sr": 1.63, "Sc": 2.1, "Zr": 2.63, "O": -1.33}, "mean_basin_volumes_Å3": {"Sr": 16.8, "Sc": 8.1, "Zr": 9.8, "O": 14.5}}, "structure": {"cell": {"a": 10.032, "b": 5.801, "c": 5.831, "beta": 125.38}, "sites": [["Sr", "4i", 0.2504, 0, 0.7594], ["Sc", "2a", 0, 0, 0], ["Zr", "2d", 0, 0.5, 0.5], ["O", "4i", 0.2504, 0, 0.327], ["O", "8j", 0.0416, 0.2502, 0.7912]], "relaxed_in": "r²SCAN", "starting_structure": "a calculated one from the Alexandria database"}, "ground_state": {"method": "r²SCAN", "program": "our DFT code", "energy_above_hull_meV_per_atom": 87, "magnetic_order": "ferromagnetic"}, "notes_on_the_results": {"notes": ["The remaining notes are on the crystal's structure and ground state.", "The crystal's carriers and moments are those of holes in its anions' p bands. A functional without exact exchange spreads such holes too far, and so can a hybrid on the same symmetric structure. A real crystal would probably trap them, on single anions or in bonds between two, and not be a magnetic metal."]}, "run_times": {"this_property": ["Our DFT code, r²SCAN single point with Bader charges (10 atoms, 9×9×9 k-mesh, spin-polarised): 39 s on 16 vCPUs (AMD EPYC)."]}}